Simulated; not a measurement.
{"formula": "Pd8SiBi2", "space_group": "C2/m", "property": "orbital make-up of the electronic states", "method": {"name": "r²SCAN, with Löwdin's projections of the states", "program": "our DFT code", "known_error": "In our tests on 61 crystals, our DFT code and VASP agreed within 0.05 eV on a centre and 1 point on a share nine times in ten, but another choice of orbitals often changes a share by 10 to 60% of itself, and typically moves a centre by 0.1 eV, or by 0.3 for an early metal's d and 0.7 for a metal's p."}, "notes": ["Our DFT code projects the states on free atoms' orbitals, made orthogonal by Löwdin's method, and our own script averages over energy, so counts and shares are approximate.", "A shell's centre is the mean energy of the middle 80% of its filled states, over all its element's atoms, and its marks are the means around their 10% and 90% points. Its count includes its share of the bonds, so a formally empty shell has one too.", "Energies are from the Fermi level, and states are counted down to −12 eV, or −17 for Si 3p, Bi 6s and Bi 6p. A shell may have gaps between its marks, so its centre is a mean and needn't be a level. Weight in a distant band can pull a mark far out, and the centre too.", "Densities of states are of both spins, and are converged to about 5%, except beside narrow peaks and in dips. Those at the Fermi level are averaged over about 0.1 eV, so beside a steep edge they take in its tail.", "The rest of the states lies in shells that aren't named, such as most elements' outer s, or in no orbital, as between the atoms. Most metals' empty p shells aren't projected on, so their neighbours' counts and shares take in part of that weight.", "These states are calculated without spin–orbit coupling, which would split Bi 6p."], "values": {"filled_shells": {"Pd 4d": {"electrons_per_atom": 9.4, "centre_eV": -2.91, "lower_mark_eV": -4.9, "upper_mark_eV": -1.3}, "Si 3p": {"electrons_per_atom": 2.6, "centre_eV": -4.39, "lower_mark_eV": -6.0, "upper_mark_eV": -0.9}, "Bi 6s": {"electrons_per_atom": 1.7, "centre_eV": -11.56, "lower_mark_eV": -12.4, "upper_mark_eV": -4.2}, "Bi 6p": {"electrons_per_atom": 3.2, "centre_eV": -4.13, "lower_mark_eV": -6.0, "upper_mark_eV": -0.7}}, "states_at_the_fermi_level_per_eV_per_atom": 0.37, "mean_states_per_eV_per_atom_in_ranges_from_the_fermi_level": {"−1.5 to 0 eV": 0.8, "−0.3 to 0 eV": 0.37, "0 to 0.3 eV": 0.36, "0 to 1.5 eV": 0.35}, "shares_at_the_fermi_level_percent": {"Pd 4d": 51, "Bi 6p": 24, "Si 3p": 7, "Bi 6s": 3, "the rest": 14}, "states_at_the_fermi_level_per_eV_per_atom_of_its_element": {"Pd 4d": 0.26, "Si 3p": 0.28, "Bi 6s": 0.063, "Bi 6p": 0.49}}, "structure": {"cell": {"a": 14.871, "b": 4.517, "c": 5.976, "beta": 112.26}, "sites": [["Pd", "4i", 0.1159, 0, 0.3913], ["Pd", "4i", 0.1371, 0, 0.9013], ["Pd", "4i", 0.3109, 0, 0.7859], ["Pd", "4i", 0.493, 0, 0.2217], ["Si", "2a", 0, 0, 0], ["Bi", "4i", 0.3219, 0, 0.3216]], "relaxed_in": "r²SCAN", "starting_structure": "a calculated one from the Alexandria database"}, "ground_state": {"method": "r²SCAN", "program": "our DFT code", "energy_above_hull_meV_per_atom": 54, "magnetic_order": "none"}, "notes_on_the_results": {"notes": ["Within 1.5 eV of the Fermi level the density of states, per eV and atom and averaged over about 0.1 eV, is highest (1.54) at −1.30 eV. Within 1.5 eV of the Fermi level it is lowest (0.27) at the upper end of that range."]}, "run_times": {"this_property": ["Our DFT code, r²SCAN single point with density of states (11 atoms, 448 k-points, 2,700-point k-mesh for the density of states): 74 s on 16 vCPUs (AMD EPYC)."]}}